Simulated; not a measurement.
{"formula": "Ni5Zn2GeB2", "space_group": "P4/mbm", "property": "electric field gradients and quadrupole couplings", "method": {"name": "r²SCAN", "program": "our DFT code", "known_error": "In our tests on 74 crystals, 83 quadrupole couplings of various elements lay typically 10% from the measured ones, and within 25% four times in five, though small ones can be far off."}, "notes": ["The gradients are for atoms at rest. Vzz is the tensor's principal value of largest size. A coupling is the size of eQVzz/h, for the isotope's tabulated quadrupole moment Q (Stone, IAEA, INDC(NDS)-0833, 2021). A site's number counts its element's sites in the structure's order."], "caution": "Some of these results are doubtful; see the notes after them.", "values": {"sites": {"Ni1": {"Vzz_1e21_V_per_m2": 3.34, "asymmetry": 0.29, "isotope": "61Ni", "quadrupole_coupling_size_MHz": 13.1, "highest_NQR_line_MHz": 6.63}, "Ni2": {"Vzz_1e21_V_per_m2": 2.45, "asymmetry": 0.92, "isotope": "61Ni", "quadrupole_coupling_size_MHz": 9.6, "highest_NQR_line_MHz": 5.43}, "Zn": {"Vzz_1e21_V_per_m2": 2.5, "asymmetry": 0.13, "isotope": "67Zn", "quadrupole_coupling_size_MHz": 7.38, "highest_NQR_line_MHz": 2.21}, "Ge": {"Vzz_1e21_V_per_m2": 6.28, "asymmetry": 0.0, "isotope": "73Ge", "quadrupole_coupling_size_MHz": 29.8, "highest_NQR_line_MHz": 4.96}, "B": {"Vzz_1e21_V_per_m2": -0.69, "asymmetry": 0.45, "Vzz_axis": "along c", "isotope": "11B", "quadrupole_coupling_size_MHz": 0.681, "highest_NQR_line_MHz": 0.352}}}, "structure": {"cell": {"a": 8.598, "c": 2.828}, "sites": [["Ni", "2c", 0, 0.5, 0.5], ["Ni", "8j", 0.0697, 0.219, 0.5], ["Zn", "4g", 0.1759, 0.6759, 0], ["Ge", "2a", 0, 0, 0], ["B", "4g", 0.377, 0.877, 0]], "relaxed_in": "r²SCAN", "starting_structure": "a calculated one from the Alexandria database"}, "ground_state": {"method": "r²SCAN", "program": "our DFT code", "energy_above_hull_meV_per_atom": 64, "magnetic_order": "none"}, "notes_on_the_results": {"notes": ["By Löwdin's projections, B's p orbital along the axis of Vzz holds 0.99 electrons, and the two across it 0.99 each on average. These counts move charge from anions to cations, so they compare only between sites with like neighbours, and to about 0.03 electron. In our tests an imbalance of under 0.2 electron followed the gradient poorly.", "The gradient at Ni1 and Ni2 is less sure than the known error says. In our repeats of gradients over 0.3 × 10²¹ V/m² that passed our other checks, our DFT code's and VASP's sizes differed by over a quarter at 17 of 48 sites of Ni and 12 of 44 of Ir, against 4% of all others.", "At Ni1, Ni2, Zn and Ge, a coarser mesh of k-points may change the gradient by up to a quarter, or by 0.04 × 10²¹ V/m² where it is small.", "Where the asymmetry is near 1, Vzz's sign and axis say little."]}, "run_times": {"this_property": ["Our DFT code, r²SCAN single point with electric field gradients (20 atoms, 936 k-points): 34 s on 16 vCPUs (Intel Xeon).", "Our DFT code, r²SCAN single point with electric field gradients (20 atoms, 384 k-points): 2.2 min on 4 vCPUs (Intel Xeon).", "Our DFT code, r²SCAN single point (20 atoms, 384 k-points): 2.0 min on 4 vCPUs (Intel Xeon).", "Together these used 26 vCPU-minutes."]}}